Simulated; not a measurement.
{"formula": "TaSi2", "space_group": "P6_422", "property": "relaxed structure and ground state", "method": {"name": "PBEsol", "program": "VASP 6.6.1", "in_general": "The crystal is relaxed with density functional theory in VASP, a plane-wave PAW code, using PBEsol, a GGA functional, with spin. DFT starts from a learned potential's guess (PET-MAD or PET-OMat) where that lies near the starting structure, and from the starting structure too where the guess goes far. A few collinear magnetic orders are tried wherever a moment survives, and the relaxation keeps the starting symmetry unless such an order lowers it. All this is at 0 K, for perfectly ordered crystals, without zero-point energy, spin–orbit coupling, a Hubbard U or long-range dispersion forces. VASP gives the energies, forces and stresses, and our own optimiser moves the atoms and the cell, with the stress corrected for the finite cutoff."}, "structure": {"cell": {"a": 4.761, "c": 6.56}, "sites": [["Ta", "3c", 0.5, 0, 0], ["Si", "6i", 0.1592, 0.3184, 0]], "relaxed_in": "PBEsol", "starting_structure": "a measured one from the Crystallography Open Database", "before_relaxation": {"space_group": "P6_422", "cell": {"a": 4.784, "c": 6.57}, "sites": [["Ta", "3c", 0.5, 0, 0], ["Si", "6i", 0.159, 0.318, 0]]}}, "values": {"volume_Å3_per_atom": 14.31, "density_g_per_cm3": 9.17, "formation_energy_eV_per_atom": -0.581, "band_gap_eV": 0.0, "magnetic_order": "none"}, "measured": ["Measured at an unlisted temperature: a = 4.784 Å and c = 6.570 Å (Materials Research Society Symposia Proceedings 646 N4.3.1, 2001; COD 1532207). The relaxed volume is 1.1% smaller. In the measured cell, the relaxed fractional coordinates put every atom within 0.01 Å of its measured place."], "notes_on_the_results": {"notes": ["Relaxed TaSi₂: space group P6_422, 9 atoms in the primitive cell, 14.31 Å³ per atom, 9.17 g/cm³", "Neighbours: Ta has 10 Si (4 at 2.60, 4 at 2.72 and 2 at 2.81 Å) and 4 Ta at 3.23 Å. Si has 5 Si (2 at 2.55, 1 at 2.63 and 2 at 2.81 Å) and 5 Ta (2 at 2.60, 2 at 2.72 and 1 at 2.81 Å).", "Formation energy: −0.581 eV per atom, from bcc Ta (space group Im-3m) and Si (space group Fd-3m).", "Magnetism: no moments. No lower state came from starting with parallel spins.", "Band gap (PBEsol): none, so it is a metal. The density of states at the Fermi level, averaged over about 0.1 eV, is 0.36 per eV per atom."]}, "run_times": {"this_calculation": ["VASP, PBEsol single point, 4 runs (9 atoms): from 11 s (245 k-points, light settings) to 28 s (486 k-points) on 16 vCPUs (AMD EPYC), summing to 82 s.", "The learned potential PET-OMat, finite-difference Hessian to precondition DFT's relaxation, 2 runs (9 atoms): 11 to 13 s each on 4 vCPUs (AMD EPYC).", "VASP, PBEsol relaxation, 2 runs (9 atoms): 40 s (245 k-points, 4 steps) and 56 s (486 k-points, 3 steps) on 16 vCPUs (AMD EPYC).", "VASP, PBEsol single point with band energies (9 atoms, 384 k-points, bands at 100 k-points): 42 s on 16 vCPUs (AMD EPYC).", "Together these used 60 vCPU-minutes."]}}